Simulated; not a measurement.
{"formula": "Ca2ZnP2", "space_group": "Cmc2_1", "property": "Pockels effect", "method": {"name": "r²SCAN perturbation theory for χ⁽²⁾, the Raman tensors, the Born charges and the vibrations at Γ, in a clamped cell at 0 K and at low optical frequency", "program": "The DFT code, with our own scripts for combining those by Veithen, Gonze and Ghosez's formula", "known_error": "In our tests on three crystals whose gaps in r²SCAN are under 1.5 eV, CdSe's r was 0.9 times the measured one, GaAs's 1.4 times, and CuCl's had the wrong sign."}, "notes": ["r is in Voigt's notation, with x, y and z along a, b and c. Symmetry gives the entries that aren't listed, and all change sign in the inverted crystal.", "Each largest value is over all polarisations of the light and directions of the field. The field's sense, which isn't given, is the one that makes r positive, and its parts' signs follow that.", "A field E changes the refractive index n by −n³rE/2.", "The remaining notes are on the crystal's structure and ground state.", "The gap in r²SCAN is typically 20 to 30% too narrow, by our tests."], "values": {"largest_r_pm_per_V": 1.1, "largest_n3r_pm_per_V": 26.0, "largest_n3r_over_the_permittivity_along_the_field_pm_per_V": 1.62, "of_the_largest_r": {"light_polarised": "along b", "field": "along c", "electrons_part_pm_per_V": 0.33, "ions_part_pm_per_V": 0.77, "clamped_permittivity_along_the_field": 16.1, "vibrations_that_give_most": [{"frequency_cm-1": 238, "part_pm_per_V": 0.98, "kinetic_energy": "69% on P and 30% on Ca"}, {"frequency_cm-1": 243, "part_pm_per_V": -0.65, "kinetic_energy": "62% on P and 32% on Ca"}, {"frequency_cm-1": 100, "part_pm_per_V": 0.53, "kinetic_energy": "85% on Zn"}]}, "r_pm_per_V": {"r23": 1.1, "r51": -0.35, "r33": 0.25, "r13": 0.13, "r42": 0.1}, "electrons_parts_pm_per_V": {"r23": 0.33, "r51": -0.2, "r33": 0.76, "r13": -0.2, "r42": 0.32}, "ions_parts_pm_per_V": {"r23": 0.77, "r51": -0.15, "r33": -0.51, "r13": 0.33, "r42": -0.22}, "refractive_indices_for_light_polarised": {"along a": 2.926, "along b": 2.87, "along c": 2.893}}, "structure": {"cell": {"a": 4.064, "b": 15.467, "c": 6.993}, "sites": [["Ca", "4a", 0, 0.0326, 0], ["Ca", "4a", 0, 0.2041, 0.333], ["Zn", "4a", 0, 0.4054, 0.1513], ["P", "4a", 0, 0.1695, 0.7367], ["P", "4a", 0, 0.4379, 0.7944]], "relaxed_in": "r²SCAN", "starting_structure": "a calculated one, made by putting other elements into a structure from the Materials Project or the Crystallography Open Database and relaxing it with the learned potential PET-OMat"}, "ground_state": {"method": "r²SCAN", "program": "dft", "energy_above_hull_meV_per_atom": 0, "magnetic_order": "none"}, "notes_on_the_results": {"notes": ["The electrons' response keeps r²SCAN's own gap, which is about 1.3 eV on its k-mesh, though a mesh can miss the band edges. The cell is clamped, as above its acoustic resonances, so the part that a piezoelectric strain adds is left out.", "The product n³r is largest for about the same light and field as r.", "The ratio of n³r to the clamped permittivity along the field is largest for about the same light and field as r."]}, "run_times": {"this_property": ["r²SCAN DFPT Raman tensors and χ⁽²⁾ with their ground state (10 atoms, 48 k-points, 384-point k-mesh for the density and further k-points of its own for the field's response): 5.1 min on 16 vCPUs (AMD EPYC).", "r²SCAN DFPT Γ-point phonons, permittivity and Born charges with their ground state (10 atoms, 80 k-points, further k-points of its own for the field's response): 70 s on 16 vCPUs (AMD EPYC).", "Together these used 1.7 vCPU-hours."]}}